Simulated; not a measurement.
{"formula": "AgPdSnSe4", "space_group": "Imma", "property": "relaxed structure and formation energy", "method": {"name": "r²SCAN", "program": "dft", "known_error": "On compounds other than oxides and halides in our tests, it missed measured formation enthalpies by 0.06 eV per atom and volumes by 1.6% on average. Its competing phases and elements may have used any of our builds. Put on one zero, their energies agreed within 0.13 meV per atom in nine of ten, but about one magnetic run in fifty ended in another state."}, "notes": ["A learned potential took the relaxation's first steps, and DFT finished it. No distortion of lower symmetry was looked for, except any that an order of spins or orbitals brings, so the crystal may be unstable against one.", "The values with spin–orbit coupling rest on a further run, with no atom moved. All the others leave it out.", "The hull is built from a list of measured and predicted phases of these elements, in the same method. Most of those were relaxed by a learned potential and then loosely by DFT, which in a few left the potential's cell as it was.", "In our tests the cohesive energies of 22 transition metals missed by 0.4 eV per atom on average, and a compound carries its elements' errors in proportion.", "The states at the Fermi level are averaged over about 0.1 eV.", "A label such as Se1 counts that element's sites, in the structure's order.", "Our list of phases has no other structure of this formula, so none was compared."], "values": {"formation_energy_eV_per_atom": -0.335, "energy_above_hull_meV_per_atom": 8, "cohesive_energy_eV_per_atom": 3.24, "band_gap_eV": 0.0, "states_at_fermi_level_per_eV_per_atom": 0.34, "unenhanced_sommerfeld_coefficient_mJ_per_K2_per_mol_of_atoms": 0.79, "density_g_per_cm3": 6.42, "volume_Å3_per_atom": 23.99, "magnetic_order": "none", "formation_energy_with_spin_orbit_eV_per_atom": -0.332, "band_gap_with_spin_orbit_eV": 0.0, "states_at_fermi_level_with_spin_orbit_per_eV_per_atom": 0.34, "dimensions_of_bonding": 3, "is_polar": false, "nearest_neighbours_Å": {"Pd–Se": 2.55, "Ag–Se": 2.56, "Sn–Se": 2.67}, "neighbours": {"Ag": "4 Se (2 at 2.56 and 2 at 2.64 Å) [AgSe₄ tetrahedron, angles 102 to 124°]", "Pd": "6 Se (2 at 2.55 and 4 at 2.60 Å) [PdSe₆ octahedron, angles 82 to 98°]", "Sn": "6 Se (2 at 2.67 and 4 at 2.74 Å) [SnSe₆ octahedron, angles 83 to 97°]", "Se1": "1 Ag at 2.56 Å, 2 Pd at 2.60 Å and 1 Sn at 2.67 Å", "Se2": "1 Pd at 2.55 Å, 1 Ag at 2.64 Å and 2 Sn at 2.74 Å"}, "shortest_distances_of_other_pairs_Å": {"Pd–Sn": 3.88, "Pd–Pd": 3.93, "Sn–Sn": 3.97}, "lowest_mixture_of_other_formulas": [{"formula": "SnSe2", "space_group": "P-3m1", "share_of_atoms": 0.393, "formation_energy_eV_per_atom": -0.426, "structure_is_from": "the Materials Project"}, {"formula": "PdSe2", "space_group": "Pbca", "share_of_atoms": 0.214, "formation_energy_eV_per_atom": -0.325, "structure_is_from": "the Materials Project"}, {"formula": "Ag2Pd3Se4", "space_group": "P2_1/c", "share_of_atoms": 0.214, "formation_energy_eV_per_atom": -0.317, "structure_is_from": "our own calculations"}, {"formula": "Ag8SnSe6", "space_group": "Pmn2_1", "share_of_atoms": 0.179, "formation_energy_eV_per_atom": -0.212, "structure_is_from": "the Materials Project"}], "energy_above_that_mixture_meV_per_atom": 8}, "structure": {"cell": {"a": 7.866, "b": 7.936, "c": 10.76}, "sites": [["Ag", "4e", 0, 0.25, 0.6419], ["Pd", "4c", 0.25, 0.25, 0.25], ["Sn", "4a", 0, 0, 0], ["Se", "8h", 0, 0.0357, 0.2472], ["Se", "8i", 0.2392, 0.25, 0.0133]], "relaxed_in": "r²SCAN", "before_relaxation": {"source": "a calculated one from the Alexandria database", "space_group": "Imma", "cell": {"a": 7.964, "b": 7.986, "c": 10.881}, "sites": [["Ag", "4e", 0, 0.25, 0.6399], ["Pd", "4c", 0.25, 0.25, 0.25], ["Sn", "4a", 0, 0, 0], ["Se", "8h", 0, 0.0375, 0.2477], ["Se", "8i", 0.2395, 0.25, 0.0145]]}}, "notes_on_the_results": {"notes": ["Through its 4 Se, Ag shares corners with 6 Pd and 6 Sn. Through its 6 Se, Pd shares edges with 2 Pd and 4 Sn, and corners with 6 Ag. Through its 6 Se, Sn shares edges with 4 Pd and 2 Sn, and corners with 6 Ag.", "The formation energy is relative to fcc Ag, fcc Pd (ferromagnetic in r²SCAN, unlike the real metal; the moments lower that metal by about 10 meV per Pd atom), grey Sn and trigonal Se.", "No lower state came from starting with parallel or opposed spins. The first, coarse run had moments, which died in the relaxation."]}, "run_times": {"relaxation_and_ground_state": ["The learned potential PET-MAD, first guess at the structure, which DFT may not use (14 atoms): 14 s on 4 vCPUs (AMD EPYC).", "r²SCAN single point, 3 runs (14 atoms): from 18 s (128 k-points, light settings) to 23 s (3×3×3 k-mesh, spin-polarised) on 4 vCPUs (AMD EPYC), summing to 61 s.", "r²SCAN single point, 8 runs: from 11 s (14 atoms, 5×5×5 k-mesh, spin-polarised, light settings) to 35 s (28 atoms, 64 k-points, spin-polarised, light settings) on 16 vCPUs (AMD EPYC), summing to 2.6 min.", "r²SCAN relaxation, 2 runs (14 atoms, 5×5×5 k-mesh, spin-polarised, 5 steps): 15 to 27 s each on 16 vCPUs (AMD EPYC).", "r²SCAN single point with band energies (14 atoms, 5×5×5 k-mesh, bands at 115 k-points): 17 s on 16 vCPUs (AMD EPYC).", "r²SCAN single point with density of states (14 atoms, 4×4×4 k-mesh, 8×8×8 k-mesh for the density of states): 20 s on 16 vCPUs (AMD EPYC).", "r²SCAN+SOC single point with density of states (14 atoms, 4×4×4 k-mesh, 8×8×8 k-mesh for the density of states): 53 s on 16 vCPUs (AMD EPYC).", "Together these used 82 vCPU-minutes."]}}